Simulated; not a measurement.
{"formula": "Fr2Rb5O2Br3", "space_group": "I4/mmm", "property": "electric field gradients and quadrupole couplings", "method": {"name": "r²SCAN+rVV10", "program": "dft", "known_error": "In our tests on 74 crystals, 83 quadrupole couplings of various elements lay typically 10% from the measured ones, and within 25% four times in five, though small ones can be far off."}, "notes": ["The gradients are for atoms at rest. Vzz is the tensor's principal value of largest size. A coupling is the size of eQVzz/h, for the isotope's tabulated quadrupole moment Q (Stone, IAEA, INDC(NDS)-0833, 2021). A site's number counts its element's sites in the structure's order.", "We haven't compared a gradient at Fr with measurement, so the known error doesn't cover it.", "The values leave out spin–orbit coupling.", "The remaining notes are on the crystal's structure and ground state.", "Nearly all the compounds of Fr from which the hull is built are copies of like elements' compounds, so a missing competing phase is likelier than usual."], "caution": "The crystal's structure or ground state is in some doubt; see the notes after the results.", "values": {"sites": {"Fr": {"Vzz_1e21_V_per_m2": -26.2, "asymmetry": 0.0}, "Rb1": {"Vzz_1e21_V_per_m2": -19.9, "asymmetry": 0.0, "isotope": "87Rb", "quadrupole_coupling_size_MHz": 64.2, "highest_NQR_line_MHz": 32.1}, "Rb2": {"Vzz_1e21_V_per_m2": -18.6, "asymmetry": 0.15, "isotope": "87Rb", "quadrupole_coupling_size_MHz": 59.9, "highest_NQR_line_MHz": 30.1}, "O": {"Vzz_1e21_V_per_m2": 0.29, "asymmetry": 0.0, "isotope": "17O", "quadrupole_coupling_size_MHz": 0.178, "highest_NQR_line_MHz": 0.053}, "Br1": {"Vzz_1e21_V_per_m2": -2.44, "asymmetry": 0.0, "Vzz_axis": "along c", "isotope": "79Br", "quadrupole_coupling_size_MHz": 18.2, "highest_NQR_line_MHz": 9.11}, "Br2": {"Vzz_1e21_V_per_m2": -1.36, "asymmetry": 0.0, "Vzz_axis": "along c (towards a neighbouring Fr)", "isotope": "79Br", "quadrupole_coupling_size_MHz": 10.2, "highest_NQR_line_MHz": 5.09}}}, "structure": {"cell": {"a": 5.456, "c": 28.695}, "sites": [["Fr", "4e", 0, 0, 0.1919], ["Rb", "2a", 0, 0, 0], ["Rb", "8g", 0, 0.5, 0.0916], ["O", "4e", 0, 0, 0.0958], ["Br", "2b", 0, 0, 0.5], ["Br", "4e", 0, 0, 0.3288]], "relaxed_in": "r²SCAN+rVV10", "starting_structure": "a guess, made by putting other elements into another crystal's structure, with its cell estimated from like compounds, by learned potentials and a fit to DFT's volumes"}, "ground_state": {"method": "r²SCAN+rVV10", "program": "dft", "energy_above_hull_meV_per_atom": 10, "magnetic_order": "none"}, "notes_on_the_results": {"notes": ["By Löwdin's projections, Br1's p orbital along the axis of Vzz holds 1.92 electrons, and the two across it 1.91 each on average; Br2's p orbital along the axis of Vzz holds 1.93 electrons, and the two across it 1.92 each on average. These counts move charge from anions to cations, so they compare only between sites with like neighbours, and to about 0.03 electron. In our tests an imbalance of under 0.2 electron followed the gradient poorly.", "The remaining notes are on the crystal's structure and ground state.", "At its size, the gap in r²SCAN+rVV10 is typically 20 to 40% too narrow, by our tests, and can be under half the real one."]}, "run_times": {"this_property": ["r²SCAN+rVV10 single point with electric field gradients (12 atoms, 100 k-points): 36 s on 4 vCPUs (Intel Xeon).", "r²SCAN+rVV10 single point (12 atoms, 100 k-points): 71 s on 4 vCPUs (Intel Xeon).", "Together these used 7.1 vCPU-minutes."]}}